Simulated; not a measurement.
{"series": "Responses to fields and strains: GaN with n In on cation sites, in a cell of 48 formula units, as a film at +1% strain", "what_changes": "the number n", "about": "These values are gathered from the members' own records, and the series may have further members that aren't given here. A pair of members is compared in the methods that have both. The methods disagree on it if two put it in opposite orders, each by more than any stated margin, and it's otherwise too close to tell if one is within that margin. Signs are counted likewise. A percentage is null where the mean size is within the margin. Agreement between methods doesn't show that they're right.", "quantities": [{"quantity": "the wurtzite phase's static permittivity along c", "methods_and_checks": ["DFT, for one domain at 0 K, from structures that the learned potential PET-MAD proposed. Each functional has its own relaxations. Against measurements, the static permittivity of stress-free cells in r²SCAN+rVV10 had errors of +0 to +1% (2 values) in GaN."], "members": [{"member": "n = 0 (Ga48N48)", "r²SCAN+rVV10": 10.66, "r²SCAN": 10.74, "PBEsol": 11.33, "LDA": 10.83}, {"member": "n = 4 (Ga44In4N48)", "r²SCAN+rVV10": 11.01, "r²SCAN": 11.1, "PBEsol": 11.73, "LDA": 11.2}, {"member": "n = 8 (Ga40In8N48)", "r²SCAN+rVV10": 11.36, "r²SCAN": 11.45, "PBEsol": 12.15, "LDA": 11.57}, {"member": "n = 16 (Ga32In16N48)", "r²SCAN+rVV10": 12.05, "r²SCAN": 12.15, "PBEsol": 13.05, "LDA": 12.36}], "agreement": {"margin": 0.05, "all methods": {"on_each_member's_sign": {"agree": 4, "disagree": 0}, "on_each_pair's_order": {"agree": 6, "disagree": 0}}, "r²SCAN against r²SCAN+rVV10": {"on_each_member's_sign": {"agree": 4, "disagree": 0}, "on_each_pair's_order": {"agree": 6, "disagree": 0}, "mean_difference": 0.09, "mean_absolute_difference_as_percent_of_the_mean_size": 0.8, "mean_absolute_difference_in_changes_between_members_as_percent_of_their_mean_size": 1.3}, "PBEsol against r²SCAN+rVV10": {"on_each_member's_sign": {"agree": 4, "disagree": 0}, "on_each_pair's_order": {"agree": 6, "disagree": 0}, "mean_difference": 0.795, "mean_absolute_difference_as_percent_of_the_mean_size": 7.1, "mean_absolute_difference_in_changes_between_members_as_percent_of_their_mean_size": 23.5}, "LDA against r²SCAN+rVV10": {"on_each_member's_sign": {"agree": 4, "disagree": 0}, "on_each_pair's_order": {"agree": 6, "disagree": 0}, "mean_difference": 0.22, "mean_absolute_difference_as_percent_of_the_mean_size": 2.0, "mean_absolute_difference_in_changes_between_members_as_percent_of_their_mean_size": 9.7}}}, {"quantity": "the wurtzite phase's e33, in C/m²", "methods_and_checks": ["DFT, for one domain at 0 K, from structures that the learned potential PET-MAD proposed. Each functional has its own relaxations. This quantity wasn't checked against measurements in GaN."], "members": [{"member": "n = 0 (Ga48N48)", "r²SCAN+rVV10": 0.9, "r²SCAN": 0.84, "PBEsol": 0.86, "LDA": 0.92}, {"member": "n = 4 (Ga44In4N48)", "r²SCAN+rVV10": 0.96, "r²SCAN": 0.9, "PBEsol": 0.91, "LDA": 0.97}, {"member": "n = 8 (Ga40In8N48)", "r²SCAN+rVV10": 1.02, "r²SCAN": 0.95, "PBEsol": 0.96, "LDA": 1.02}, {"member": "n = 16 (Ga32In16N48)", "r²SCAN+rVV10": 1.12, "r²SCAN": 1.05, "PBEsol": 1.05, "LDA": 1.11}], "agreement": {"margin": 0.015, "all methods": {"on_each_member's_sign": {"agree": 4, "disagree": 0}, "on_each_pair's_order": {"agree": 6, "disagree": 0}}, "r²SCAN against r²SCAN+rVV10": {"on_each_member's_sign": {"agree": 4, "disagree": 0}, "on_each_pair's_order": {"agree": 6, "disagree": 0}, "mean_difference": -0.065, "mean_absolute_difference_as_percent_of_the_mean_size": 6.5, "mean_absolute_difference_in_changes_between_members_as_percent_of_their_mean_size": 5.6}, "PBEsol against r²SCAN+rVV10": {"on_each_member's_sign": {"agree": 4, "disagree": 0}, "on_each_pair's_order": {"agree": 6, "disagree": 0}, "mean_difference": -0.055, "mean_absolute_difference_as_percent_of_the_mean_size": 5.5, "mean_absolute_difference_in_changes_between_members_as_percent_of_their_mean_size": 13.9}, "LDA against r²SCAN+rVV10": {"on_each_member's_sign": {"agree": 4, "disagree": 0}, "on_each_pair's_order": {"agree": 6, "disagree": 0}, "mean_difference": 0.005, "mean_absolute_difference_as_percent_of_the_mean_size": 1.0, "mean_absolute_difference_in_changes_between_members_as_percent_of_their_mean_size": 13.9}}}, {"quantity": "the wurtzite phase's d33 with its plane clamped, in pm/V", "methods_and_checks": ["DFT, for one domain at 0 K, from structures that the learned potential PET-MAD proposed. Each functional has its own relaxations. This quantity wasn't checked against measurements in GaN."], "members": [{"member": "n = 0 (Ga48N48)", "r²SCAN+rVV10": 2.36, "r²SCAN": 2.22, "PBEsol": 2.37, "LDA": 2.37}, {"member": "n = 4 (Ga44In4N48)", "r²SCAN+rVV10": 2.67, "r²SCAN": 2.52, "PBEsol": 2.66, "LDA": 2.65}, {"member": "n = 8 (Ga40In8N48)", "r²SCAN+rVV10": 2.98, "r²SCAN": 2.82, "PBEsol": 2.95, "LDA": 2.94}, {"member": "n = 16 (Ga32In16N48)", "r²SCAN+rVV10": 3.63, "r²SCAN": 3.44, "PBEsol": 3.56, "LDA": 3.52}], "agreement": {"margin": 0.05, "all methods": {"on_each_member's_sign": {"agree": 4, "disagree": 0}, "on_each_pair's_order": {"agree": 6, "disagree": 0}}, "r²SCAN against r²SCAN+rVV10": {"on_each_member's_sign": {"agree": 4, "disagree": 0}, "on_each_pair's_order": {"agree": 6, "disagree": 0}, "mean_difference": -0.16, "mean_absolute_difference_as_percent_of_the_mean_size": 5.5, "mean_absolute_difference_in_changes_between_members_as_percent_of_their_mean_size": 3.9}, "PBEsol against r²SCAN+rVV10": {"on_each_member's_sign": {"agree": 4, "disagree": 0}, "on_each_pair's_order": {"agree": 6, "disagree": 0}, "mean_difference": -0.025, "mean_absolute_difference_as_percent_of_the_mean_size": 1.0, "mean_absolute_difference_in_changes_between_members_as_percent_of_their_mean_size": 6.3}, "LDA against r²SCAN+rVV10": {"on_each_member's_sign": {"agree": 4, "disagree": 0}, "on_each_pair's_order": {"agree": 6, "disagree": 0}, "mean_difference": -0.04, "mean_absolute_difference_as_percent_of_the_mean_size": 1.5, "mean_absolute_difference_in_changes_between_members_as_percent_of_their_mean_size": 9.2}}}, {"quantity": "the wurtzite phase's thickness coupling kt², in %", "methods_and_checks": ["DFT, for one domain at 0 K, from structures that the learned potential PET-MAD proposed. Each functional has its own relaxations. This quantity wasn't checked against measurements in GaN."], "members": [{"member": "n = 0 (Ga48N48)", "r²SCAN+rVV10": 2.2, "r²SCAN": 1.9, "PBEsol": 2.0, "LDA": 2.2}, {"member": "n = 4 (Ga44In4N48)", "r²SCAN+rVV10": 2.6, "r²SCAN": 2.3, "PBEsol": 2.3, "LDA": 2.5}, {"member": "n = 8 (Ga40In8N48)", "r²SCAN+rVV10": 2.9, "r²SCAN": 2.6, "PBEsol": 2.6, "LDA": 2.8}, {"member": "n = 16 (Ga32In16N48)", "r²SCAN+rVV10": 3.7, "r²SCAN": 3.3, "PBEsol": 3.1, "LDA": 3.5}], "agreement": {"margin": 0.15, "all methods": {"on_each_member's_sign": {"agree": 4, "disagree": 0}, "on_each_pair's_order": {"agree": 6, "disagree": 0}}, "r²SCAN against r²SCAN+rVV10": {"on_each_member's_sign": {"agree": 4, "disagree": 0}, "on_each_pair's_order": {"agree": 6, "disagree": 0}, "mean_difference": -0.325, "mean_absolute_difference_as_percent_of_the_mean_size": 11.4, "mean_absolute_difference_in_changes_between_members_as_percent_of_their_mean_size": 6.3}, "PBEsol against r²SCAN+rVV10": {"on_each_member's_sign": {"agree": 4, "disagree": 0}, "on_each_pair's_order": {"agree": 6, "disagree": 0}, "mean_difference": -0.35, "mean_absolute_difference_as_percent_of_the_mean_size": 12.3, "mean_absolute_difference_in_changes_between_members_as_percent_of_their_mean_size": 25.0}, "LDA against r²SCAN+rVV10": {"on_each_member's_sign": {"agree": 4, "disagree": 0}, "on_each_pair's_order": {"agree": 6, "disagree": 0}, "mean_difference": -0.1, "mean_absolute_difference_as_percent_of_the_mean_size": 3.5, "mean_absolute_difference_in_changes_between_members_as_percent_of_their_mean_size": 12.5}}}, {"quantity": "the wurtzite phase's C33, in GPa", "methods_and_checks": ["DFT, for one domain at 0 K, from structures that the learned potential PET-MAD proposed. Each functional has its own relaxations. Against measurements, the stiffness of stress-free cells in r²SCAN+rVV10 had errors of −2 to +5% (5 values) in GaN."], "members": [{"member": "n = 0 (Ga48N48)", "r²SCAN+rVV10": 383.0, "r²SCAN": 379.0, "PBEsol": 362.0, "LDA": 387.0}, {"member": "n = 4 (Ga44In4N48)", "r²SCAN+rVV10": 361.0, "r²SCAN": 357.0, "PBEsol": 343.0, "LDA": 367.0}, {"member": "n = 8 (Ga40In8N48)", "r²SCAN+rVV10": 342.0, "r²SCAN": 338.0, "PBEsol": 325.0, "LDA": 348.0}, {"member": "n = 16 (Ga32In16N48)", "r²SCAN+rVV10": 309.0, "r²SCAN": 305.0, "PBEsol": 294.0, "LDA": 316.0}], "agreement": {"margin": 1.5, "all methods": {"on_each_member's_sign": {"agree": 4, "disagree": 0}, "on_each_pair's_order": {"agree": 6, "disagree": 0}}, "r²SCAN against r²SCAN+rVV10": {"on_each_member's_sign": {"agree": 4, "disagree": 0}, "on_each_pair's_order": {"agree": 6, "disagree": 0}, "mean_difference": -4.0, "mean_absolute_difference_as_percent_of_the_mean_size": 1.1, "mean_absolute_difference_in_changes_between_members_as_percent_of_their_mean_size": 0.0}, "PBEsol against r²SCAN+rVV10": {"on_each_member's_sign": {"agree": 4, "disagree": 0}, "on_each_pair's_order": {"agree": 6, "disagree": 0}, "mean_difference": -17.8, "mean_absolute_difference_as_percent_of_the_mean_size": 5.1, "mean_absolute_difference_in_changes_between_members_as_percent_of_their_mean_size": 7.9}, "LDA against r²SCAN+rVV10": {"on_each_member's_sign": {"agree": 4, "disagree": 0}, "on_each_pair's_order": {"agree": 6, "disagree": 0}, "mean_difference": 5.75, "mean_absolute_difference_as_percent_of_the_mean_size": 1.6, "mean_absolute_difference_in_changes_between_members_as_percent_of_their_mean_size": 3.7}}}]}